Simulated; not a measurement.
{"formula": "Ag3VSe4", "space_group": "P-43m", "property": "lattice thermal conductivity", "of": {"temperature_K": 600}, "method": {"name": "the phonons' Boltzmann equation with three-phonon, four-phonon and isotope scattering, and wave-like tunnelling between branches, on forces from r²SCAN+rVV10", "program": "The DFT code, phono3py 4.13 and FourPhonon 1.3, with our own scripts for the force constants", "known_error": "In our tests near 300 K, some in PBEsol, crystals that were too anharmonic for this method or had imaginary modes came out at 0.3 to 4 times the measured value."}, "notes": ["The crystal is taken as perfectly ordered, and any mixing of its elements on one kind of site, as in a solid solution, would usually lower the conductivity, and greatly if their masses differ widely.", "Wavevectors q are in the reciprocal axes of the conventional cell.", "The remaining notes are on the crystal's structure and ground state.", "r²SCAN+rVV10 puts Cu's and Ag's filled d levels too high, so such a compound's gap is typically 0.6 to 1.1 eV too narrow, and can close."], "caution": "Some of these results are doubtful; see the notes after them.", "structure": {"cell": {"a": 6.086}, "sites": [["Ag", "3c", 0, 0.5, 0.5], ["V", "1b", 0.5, 0.5, 0.5], ["Se", "4e", 0.2734, 0.2734, 0.2734]], "relaxed_in": "r²SCAN+rVV10", "starting_structure": "a calculated one, made by putting other elements into a structure from the Materials Project or the Crystallography Open Database and relaxing it with the learned potential PET-OMat"}, "values": {"conductivity_W_per_m_K": null}, "ground_state": {"method": "r²SCAN+rVV10", "program": "dft", "energy_above_hull_meV_per_atom": 66, "magnetic_order": "none"}, "notes_on_the_results": {"notes": ["The conductivity isn't settled, since in displacements as large as thermal motion's at 600 K the cubic forces are 30.8% of the harmonic ones, and we trust force constants of the lattice at rest only up to 30%. The fitted force constants give no imaginary phonon.", "Its phonons' widths are on average 12.6% of their frequencies, where we trust this perturbation theory only up to 8%. Without four-phonon scattering, whose calculated rates are unsure once they are so high, the mean width would be 5.9%. The solution itself came to 0.56 W/(m K), as a mean over directions. That and the figures below may be far off, and count as no values. In our tests, crystals that were too anharmonic mostly came out at 0.4 to 0.9 times their measured conductivities, but CuI at 4 times. The force constants were fitted to the forces in 78 randomly displaced supercells, with Born charges found by perturbation theory with r²SCAN.", "The heat capacity is 1.45 MJ/(m³ K). In displacements as large as classical thermal motion's, the cubic forces are 31% of the harmonic ones. The strongest bonds set that figure, which says little of a loosely held atom. Over all the modes, most of which carry little heat, the phonons' widths are on average 12.6% of their frequencies, and would be 5.9% without four-phonon scattering. Four-phonon collisions make 53% of the scattering of those that carry the heat.", "Half of the heat is carried by phonons below 17 cm⁻¹, and nine tenths below 51, in a spectrum that reaches 318 and whose widest gap runs from 217 to 306. Half is carried by free paths of over 13 nm, in modes that hold 0.74% of the heat capacity. Half is carried by phonons that are faster than 1.4 km/s, and half by those that live longer than 8.3 ps. These medians follow whichever modes still carry the heat, so more scattering can raise them.", "By frequency, in steps of 10 cm⁻¹ from zero, the shares of the heat are 10, 51, 12, 6, 10, 4, 0 and 2%, with 5% above 80. By branch, counted from the lowest at each wavevector, the first 6 carry 22, 31, 22, 4, 7 and 7%, and the other 18 together 6%.", "These are the 8 modes with the largest shares of the heat on this mesh of 1,331 wavevectors, each with its number of equivalent wavevectors, its frequency, speed and lifetime, and their joint share: branch 3 at q = (1/11, 0, 0), ×6, 15 cm⁻¹, 2.9 km/s, 30 ps, 8.9%; branch 3 at q = (1/11, 1/11, 0), ×12, 18 cm⁻¹, 2.3 km/s, 19 ps, 6.7%; branch 2 at q = (2/11, 1/11, 0), ×24, 15 cm⁻¹, 2.0 km/s, 14 ps, 5.3%; branch 2 at q = (1/11, 1/11, 0), ×12, 12 cm⁻¹, 1.7 km/s, 25 ps, 4.4%; branch 1 at q = (1/11, 0, 0), ×6, 4 cm⁻¹, 0.84 km/s, 130 ps, 3.3%; branch 2 at q = (1/11, 0, 0), ×6, 4 cm⁻¹, 0.84 km/s, 130 ps, 3.3%; branch 2 at q = (2/11, 1/11, 1/11), ×24, 17 cm⁻¹, 1.5 km/s, 14 ps, 3.0%; branch 1 at q = (1/11, 1/11, 0), ×12, 7 cm⁻¹, 0.96 km/s, 49 ps, 2.8%. The modes nearest Γ also stand for the longer waves that the mesh misses, so their shares, and those of the lowest frequencies, depend on the mesh. The four-phonon rates are sampled at random, so the lifetime and share of a mode that is scattered mostly that way can be far off.", "It would be 117% higher without four-phonon scattering, the same with one isotope of each element, and the same by relaxation times, which treat every collision as resisting the flow. The rise without four-phonon scattering is more than those collisions' share suggests, partly since it rests on modes with little other scattering, which are sampled coarsely. Tunnelling between modes gives 26% of it, or 0.15 W/(m K), which is left out of the shares of the heat above. Our own correction for the longest sound waves, which phono3py's mesh samples poorly, gives 10% of the conductivity. In grains of 100 nm, whose walls scatter every phonon, it is 0.48 W/(m K), or 86% as much. That includes 0.15 W/(m K) of tunnelling, which was calculated again with the walls' scattering added to the modes' widths. Of the heat in those grains, tunnelling aside, half is carried below 19 cm⁻¹ and nine tenths below 52, and the lowest three branches carry 69%. Tunnelling isn't calculated again for the mean values without four-phonon scattering and with one isotope of each element, but is held at 0.15 W/(m K).", "By the fitted force constants, the lowest optical mode at Γ is 29 cm⁻¹, with 72% of its kinetic energy on Ag and 28% on Se; and the lowest mode of the waves that double the cell, at X, is 12 cm⁻¹, moving the atoms mostly across the wavevector, with 52% of its kinetic energy on Ag and 43% on Se. Under 40 cm⁻¹ the fit can be off by tens of cm⁻¹, and can hide a weak instability. A mode can be low because its atoms are heavy, so these shares needn't show which atom is held most loosely.", "At 600 K its phonons are strongly damped. Heat then also shifts their frequencies, which is left out, and can change the value by a third or more.", "A separate calculation of its harmonic spectrum, by frozen waves, found no imaginary mode at its own wavevectors.", "The remaining notes are on the crystal's structure and ground state.", "The crystal's relaxation began in space group Cmm2 with 8 atoms in the primitive cell, and ended within 0.03 Å of the higher symmetry of space group P-43m."]}, "run_times": {"this_property": ["Drawing of randomly displaced supercells: 1 s on 4 vCPUs (AMD EPYC).", "r²SCAN+rVV10 single point, 66 runs: from 9 s (24 atoms, 12 k-points) to 26 s (40 atoms, 18 k-points) on 16 vCPUs, summing to 15 min.", "r²SCAN+rVV10 single point, 16 runs: from 15 s (24 atoms, 2×2×2 k-mesh) to 30 s (32 atoms, 6 k-points) on 4 vCPUs (AMD EPYC), summing to 6.4 min.", "r²SCAN DFPT permittivity and Born charges with their ground state (8 atoms, 96 k-points, further k-points of its own for the field's response): 31 s on 16 vCPUs (AMD EPYC).", "phono3py and FourPhonon, phonon Boltzmann transport with three-phonon scattering and randomly sampled four-phonon processes, after a fit of force constants to given forces (8 atoms, 1,331 three-phonon q-points): 73 s on 16 vCPUs (AMD EPYC).", "Together these used 5.0 vCPU-hours."]}}